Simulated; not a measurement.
{"formula": "Fr2NaAcBr6", "space_group": "Fm-3m", "property": "band gap", "method": {"name": "HSE06, without phonons or spin–orbit coupling, but for the values that name the coupling", "program": "dft"}, "notes": ["The change that spin–orbit coupling makes to the gap is from HSE06 made self-consistent with it.", "The remaining notes are on the crystal's structure and ground state.", "Nearly all the compounds of Fr from which the hull is built are copies of like elements' compounds, so a missing competing phase is likelier than usual."], "values": {"band_gap_eV": 5.28, "gap_type": "direct", "valence_top_at": "Γ", "conduction_bottom_at": "Γ", "least_direct_gap_eV": 5.28, "band_gap_with_spin_orbit_eV": 5.18, "least_direct_gap_with_spin_orbit_eV": 5.18}, "structure": {"cell": {"a": 11.659}, "sites": [["Fr", "8c", 0.25, 0.25, 0.25], ["Na", "4a", 0, 0, 0], ["Ac", "4b", 0.5, 0.5, 0.5], ["Br", "24e", 0.2437, 0, 0]], "relaxed_in": "r²SCAN+rVV10", "starting_structure": "a guess, made by putting other elements into another crystal's structure, with its cell estimated from like compounds, by learned potentials and a fit to DFT's volumes"}, "ground_state": {"method": "r²SCAN+rVV10", "program": "dft", "energy_above_hull_meV_per_atom": 33, "band_gap_eV": 4.73, "band_gap_with_spin_orbit_eV": 4.64, "magnetic_order": "none"}, "notes_on_the_results": {"on_the_method": {"known_error": "In our tests on ten ionic halides to which it gave 4 to 6 eV, HSE06 was 1.1 to 2.6 eV narrower than the measured band gap."}}, "run_times": {"this_property": ["HSE06 single point with band energies (10 atoms, 16 k-points, bands at 2 k-points): 30 s on 16 vCPUs (Intel Xeon).", "HSE06 single point (10 atoms, 2×2×2 k-mesh): 10 s on 16 vCPUs (Intel Xeon).", "HSE06+SOC single point (10 atoms, 2×2×2 k-mesh): 1.9 min on 32 vCPUs (Intel Xeon).", "Together these used 73 vCPU-minutes."]}}